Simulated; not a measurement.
{"formula": "Rb3Bi2ScS6", "space_group": "C2/m", "property": "band gap", "method": {"name": "HSE06, without phonons or spin–orbit coupling, but for the values that name the coupling", "program": "dft", "known_error": "In our tests on 56 compounds of Tl, Pb or Bi, HSE06 without spin–orbit coupling missed the measured gap by 0.5 eV on average, and was usually too wide."}, "notes": ["The change that spin–orbit coupling makes to the gap is from HSE06 made self-consistent with it.", "In our tests on 16 gaps under 4 eV, HSE06 with the coupling was 0.2 eV narrower than measured on average, and it can be 1 eV narrower in an ionic crystal.", "Coordinates of k are in the reciprocal axes of the conventional cell."], "values": {"band_gap_eV": 2.56, "gap_type": "indirect, but nearly direct", "valence_top_at": "zone-boundary point k = (0, 1, 0.5)", "conduction_bottom_at": "zone-boundary point k = (0, 0, 0.5)", "least_direct_gap_eV": 2.58, "least_direct_gap_at": "zone-boundary point k = (0, 0, 0.5)", "band_gap_with_spin_orbit_eV": 2.0, "least_direct_gap_with_spin_orbit_eV": 2.02}, "structure": {"cell": {"a": 7.015, "b": 12.144, "c": 7.932, "beta": 107.16}, "sites": [["Rb", "2a", 0, 0, 0], ["Rb", "4g", 0, 0.3275, 0], ["Bi", "4h", 0, 0.1661, 0.5], ["Sc", "2d", 0, 0.5, 0.5], ["S", "4i", 0.253, 0, 0.6967], ["S", "8j", 0.2211, 0.3436, 0.6942]], "relaxed_in": "r²SCAN+rVV10", "starting_structure": "a calculated one from the Alexandria database"}, "ground_state": {"method": "r²SCAN+rVV10", "program": "dft", "energy_above_hull_meV_per_atom": 4, "band_gap_eV": 2.21, "band_gap_with_spin_orbit_eV": 1.68, "magnetic_order": "none"}, "run_times": {"this_property": ["HSE06 single point with band energies, 2 runs (12 atoms): 19 s (18 k-points, bands at 1 k-point) and 42 s (30 k-points, bands at 6 k-points) on 16 vCPUs (Intel Xeon).", "HSE06+SOC single point with band energies (12 atoms, 18 k-points, bands at 1 k-point): 1.8 min on 16 vCPUs (Intel Xeon).", "Together these used 44 vCPU-minutes."]}}